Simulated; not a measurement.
{"formula": "BaIr4B4", "space_group": "P4_2/n", "property": "orbital make-up of the electronic states", "method": {"name": "r²SCAN, with Löwdin's projections of the states", "program": "our DFT code", "known_error": "In our tests on 61 crystals, our DFT code and VASP agreed within 0.05 eV on a centre and 1 point on a share nine times in ten, but another choice of orbitals often changes a share by 10 to 60% of itself, and typically moves a centre by 0.1 eV, or by 0.3 for an early metal's d and 0.7 for a metal's p."}, "notes": ["Our DFT code projects the states on free atoms' orbitals, made orthogonal by Löwdin's method, and our own script averages over energy, so counts and shares are approximate.", "A shell's centre is the mean energy of the middle 80% of its filled states, over all its element's atoms, and its marks are the means around their 10% and 90% points. Its count includes its share of the bonds, so a formally empty shell has one too.", "Energies are from the Fermi level, and states are counted down to −12 eV, or −17 for Ba 5p and B 2p. A shell may have gaps between its marks, so its centre is a mean and needn't be a level. Weight in a distant band can pull a mark far out, and the centre too.", "Densities of states are of both spins, and are converged to about 5%, except beside narrow peaks and in dips. Those at the Fermi level are averaged over about 0.1 eV, so beside a steep edge they take in its tail.", "The rest of the states lies in shells that aren't named, such as most elements' outer s, or in no orbital, as between the atoms. Most metals' empty p shells aren't projected on, so their neighbours' counts and shares take in part of that weight.", "The empty d shell of Ba is projected on for the shares, and not for the counts.", "The d shell of Ba is wide enough to take in part of the neighbours' states, so its weight at the Fermi level can be too high.", "These states are calculated without spin–orbit coupling, which would split Ba 5p and Ir 5d."], "caution": "The crystal's structure or ground state is in some doubt; see the notes after the results.", "structure": {"origin_choice": 2, "cell": {"a": 7.853, "c": 3.923}, "sites": [["Ba", "2a", 0.25, 0.25, 0.25], ["Ir", "8g", 0.0961, 0.6401, 0.1511], ["B", "8g", 0.0302, 0.9088, 0.1492]], "relaxed_in": "r²SCAN", "starting_structure": "a calculated one from the Alexandria database"}, "values": {"filled_shells": {"Ba 5p": {"electrons_per_atom": 5.9, "centre_eV": -12.81, "lower_mark_eV": -13.5, "upper_mark_eV": -8.9}, "Ir 5d": {"electrons_per_atom": 7.9, "centre_eV": -3.86, "lower_mark_eV": -7.1, "upper_mark_eV": -1.3}, "B 2p": {"electrons_per_atom": 2.5, "centre_eV": -5.08, "lower_mark_eV": -9.3, "upper_mark_eV": -1.8}}, "states_at_the_fermi_level_per_eV_per_atom": 0.48, "mean_states_per_eV_per_atom_in_ranges_from_the_fermi_level": {"−1.5 to 0 eV": 0.37, "−0.3 to 0 eV": 0.4, "0 to 0.3 eV": 0.36, "0 to 1.5 eV": 0.35}, "shares_at_the_fermi_level_percent": {"Ir 5d": 65, "B 2p": 17, "Ba 5d": 8, "the rest": 10}, "states_at_the_fermi_level_per_eV_per_atom_of_its_element": {"Ba 5d": 0.34, "Ir 5d": 0.69, "B 2p": 0.19}}, "ground_state": {"method": "r²SCAN", "program": "our DFT code", "energy_above_hull_meV_per_atom": 39, "magnetic_order": "none"}, "notes_on_the_results": {"notes": ["Within 1.5 eV of the Fermi level the density of states, per eV and atom and averaged over about 0.1 eV, is highest (0.75) at the lower end of that range. Within 1.5 eV of the Fermi level it is lowest (0.13) at −0.60 eV.", "The remaining notes are on the crystal's structure and ground state.", "The crystal lies 39 meV per atom above another structure of this formula, one from our own calculations in space group P-1."]}, "run_times": {"this_property": ["Our DFT code, r²SCAN single point with density of states, 2 runs (18 atoms, 225 k-points, 1,377-point k-mesh for the density of states): 34 to 38 s each on 16 vCPUs (AMD EPYC).", "Of these, the runs added for the analysis of the shells (methods run: r²SCAN) used 9.1 vCPU-minutes.", "Of these, the runs added for the analysis of the Fermi level (methods run: r²SCAN) used 10 vCPU-minutes.", "A calculation may also rest on runs that weren't added for it."]}}